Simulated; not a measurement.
{"formula": "ZrB2", "space_group": "P6/mmm", "property": "relaxed structure and ground state", "method": {"name": "vdW-DF-cx", "program": "VASP 6.6.1", "in_general": "The crystal is relaxed with density functional theory in VASP, a plane-wave PAW code, using vdW-DF-cx, a nonlocal van der Waals functional, with spin. DFT starts from a learned potential's guess (PET-MAD or PET-OMat) where that lies near the starting structure, and from the starting structure too where the guess goes far. A few collinear magnetic orders are tried wherever a moment survives, and the relaxation keeps the starting symmetry unless such an order lowers it. All this is at 0 K, for perfectly ordered crystals, without zero-point energy, spin–orbit coupling or a Hubbard U. VASP gives the energies, forces and stresses, and our own optimiser moves the atoms and the cell, with the stress corrected for the finite cutoff."}, "structure": {"cell": {"a": 3.165, "c": 3.524}, "sites": [["Zr", "1a", 0, 0, 0], ["B", "2d", "1/3", "2/3", 0.5]], "relaxed_in": "vdW-DF-cx", "starting_structure": "a measured one from the Crystallography Open Database", "before_relaxation": {"space_group": "P6/mmm", "cell": {"a": 3.165, "c": 3.52}, "sites": [["Zr", "1a", 0, 0, 0], ["B", "2d", "1/3", "2/3", 0.5]]}}, "values": {"volume_Å3_per_atom": 10.19, "density_g_per_cm3": 6.13, "formation_energy_eV_per_atom": -1.09, "band_gap_eV": 0.0, "magnetic_order": "none"}, "measured": ["Measured at an unlisted temperature: a = 3.165 Å and c = 3.520 Å (Inorganic Materials (USSR) 8, 669, 1972; COD 1510856). The relaxed volume is 0.1% larger."], "notes_on_the_results": {"notes": ["Relaxed ZrB₂: space group P6/mmm, 3 atoms in the primitive cell, 10.19 Å³ per atom, 6.13 g/cm³", "Neighbours: Zr has 12 B at 2.54 Å and 8 Zr (6 at 3.17 and 2 at 3.52 Å). B has 3 B at 1.83 Å and 6 Zr at 2.54 Å.", "Formation energy: −1.090 eV per atom, from hcp Zr (space group P6_3/mmc) and α-rhombohedral B (space group R-3m).", "Magnetism: no moments. No lower state came from starting with parallel spins.", "Band gap (vdW-DF-cx): none, so it is a metal. Its electrons could fill whole bands, but these overlap the next by at least 1.34 eV. The density of states at the Fermi level, averaged over about 0.1 eV, is 0.09 per eV per atom."]}, "run_times": {"this_calculation": ["VASP, vdW-DF-cx single point, 3 runs (3 atoms, light settings): from 12 s (900 k-points) to 18 s (900 k-points, spin-polarised) on 16 vCPUs, summing to 45 s.", "The learned potential PET-OMat, finite-difference Hessian to precondition DFT's relaxation, 2 runs (3 atoms): 11 s each on 4 vCPUs (AMD EPYC).", "VASP, vdW-DF-cx relaxation, 2 runs (3 atoms): 45 s (900 k-points, 4 steps) and 49 s (4,335 k-points, 3 steps) on 16 vCPUs.", "VASP, vdW-DF-cx single point with band energies (3 atoms, 1,617 k-points, bands at 288 k-points): 32 s on 16 vCPUs (AMD EPYC).", "Together these used 47 vCPU-minutes."]}}